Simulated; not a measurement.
{"material": "Sc₂Pt on ZnSe(001)", "family": "metallic compounds on III–V and II–VI semiconductors", "design": {"semiconductor": "ZnSe", "face": "(001)", "contact": "Sc2Pt"}, "name": "Sc₂Pt on ZnSe(001)", "semiconductor": "ZnSe", "semiconductor_face": "(001)", "contact": "Sc2Pt", "contact_structure": "relaxed from COD 2106085", "contact_space_group": "Pnma", "spin": "none, so any magnetic order is left out", "terminating_element": null, "segregated_element": null, "method": "Periodic cells of alternating semiconductor and contact, each with two interfaces and its own orientation of the contact, which takes the strain. The learned potential PET-MAD chose each cell's endings and arrangement. Our DFT code then relaxed all but the semiconductor's middle in r²SCAN (PAW, 480 eV). A barrier joins r²SCAN's Fermi level to the bulk's HSE06 band edges through the electrostatic potential in that middle, with spin–orbit coupling in the valence edge. It and the interface energy are means of the cell's two interfaces. The interface energy is against the bulk semiconductor and the strained contact, whose strain energy is the learned potential's, at the chemical potentials given, which are in the middle of any range that is left free, and against the pure element for any added atoms. That with no reservoir has each cell at the potentials that favour it least, of those that the two crystals allow. A relaxation has settled once its forces are under 0.12 eV/Å and the next step promises under 0.03 eV, or once they are under 0.35 eV/Å and two steps have gained under 0.03 eV.", "check_against_measurements": {"summary": "This method failed its comparison with measurements on such contacts. Against 47 published barriers of cleanly laid contacts on III–V crystals, nearly all pure metals and two on an antimony-covered face, it was 0.30 eV off (root mean square), and 0.19 eV too low on average. The difference between two contacts on one crystal was 0.22 eV off, which is worse than the 0.17 eV of predicting none, though the difference between two semiconductors under one metal did beat that. These compounds, the ordered alloys and interface energies are unchecked. So these values are this method's, and aren't known to be a real contact's.", "properties": {}}, "notes": ["every interface is clean and at 0 K; the search lets the outer 3 to 4 Å of each crystal mix, which for a reactive metal can take up most or all of the contact, as that may be only 11 Å thick", "the search is short and can miss the lowest arrangement, and the barriers have no image lowering or band bending", "the k-mesh is shifted to leave out the zone's centre, so states at a band's very edge aren't sampled; a negative barrier means that the Fermi level lies in the band, and its size is rough", "VASP supplied the band edges' small steps from the k-mesh to the true extrema, and the spin–orbit shift", "the comparison with measurements above has no II–VI crystal; in a separate one, electron barriers on ZnS, ZnTe and CdTe were nearly 0.4 eV too low"], "caution": "Some of these results are doubtful; see the notes after them.", "electron_barrier_eV": 0.8, "hole_barrier_eV": 1.49, "hse06_band_gap_eV": 2.29, "interface_energy_J_per_m2": -0.72, "interface_energy_with_no_reservoir_J_per_m2": 0.22, "values_are": "means over the cells", "cells_without_a_result": 0, "barrier_standard_error_eV": 0.22, "barrier_standard_error_is": "from the difference between a cell's two interfaces", "chemical_potentials_against_the_elements_eV": {"Zn": -0.85, "Se": -0.85, "Sc": -0.81, "Pt": -1.61}, "cells": [{"contact_face": "(110)", "contact_strains_percent": [0.3, -2.5], "area_angstrom2": 64.2, "formula": "Pt12Sc27Se38Zn31", "electron_barrier_eV": 0.77, "hole_barrier_eV": 1.52, "interface_energy_J_per_m2": -0.73, "rough_electron_barriers_at_the_semiconductors_upper_and_lower_faces_from_the_field_in_its_middle_eV": [0.43, 1.11], "k_mesh": [4, 4, 1], "largest_force_eV_per_angstrom": 0.078, "relaxation_settled": true, "thickest_mixed_layer_angstrom": 3.8, "contact_atoms": 39, "contact_atoms_over_3.6_angstrom_from_the_semiconductors": 15, "structure_from_the_learned_potential": {"lattice_angstrom": [[8.015, 0.0, 0.0], [0.0, 8.015, 0.0], [1.27, 3.678, 37.38]], "species": ["Sc", "Sc", "Sc", "Pt", "Pt", "Sc", "Sc", "Sc", "Sc", "Se", "Se", "Se", "Se", "Se", "Sc", "Zn", "Zn", "Zn", "Se", "Se", "Se", "Se", "Zn", "Zn", "Zn", "Zn", "Se", "Se", "Se", "Se", "Zn", "Zn", "Zn", "Zn", "Se", "Se", "Se", "Se", "Zn", "Zn", "Zn", "Zn", "Se", "Se", "Se", "Se", "Zn", "Zn", "Zn", "Zn", "Se", "Se", "Se", "Se", "Zn", "Zn", "Zn", "Zn", "Se", "Se", "Se", "Se", "Zn", "Zn", "Zn", "Zn", "Se", "Se", "Se", "Se", "Zn", "Zn", "Zn", "Se", "Se", "Sc", "Se", "Se", "Sc", "Sc", "Se", "Pt", "Sc", "Sc", "Pt", "Sc", "Sc", "Zn", "Pt", "Pt", "Sc", "Sc", "Sc", "Sc", "Pt", "Pt", "Sc", "Sc", "Sc", "Sc", "Pt", "Pt", "Sc", "Sc", "Sc", "Sc", "Pt", "Pt"], "cartesian_positions_angstrom": [[5.425, 2.411, -15.85], [2.375, 3.309, -15.206], [6.145, 7.204, -15.158], [3.698, 1.039, -14.438], [7.574, 2.641, -14.381], [3.107, 6.368, -14.164], [0.062, 5.101, -13.308], [4.97, 3.306, -12.884], [1.524, 1.431, -12.81], [5.609, 6.077, -12.683], [2.471, 4.204, -12.607], [7.356, 2.672, -11.706], [0.842, 7.14, -11.662], [3.889, 1.347, -11.379], [6.34, 0.242, -11.152], [2.714, 6.243, -10.032], [5.03, 5.812, -9.562], [2.581, 2.076, -9.399], [6.099, 7.94, -8.584], [5.885, 3.773, -8.626], [1.934, 4.158, -8.543], [2.048, 0.02, -8.35], [7.846, 3.994, -7.202], [4.015, 4.023, -7.114], [4.085, 0.024, -7.027], [0.004, -0.009, -7.01], [4.02, 6.012, -5.665], [4.014, 2.031, -5.656], [-0.008, 5.964, -5.685], [-0.015, 2.032, -5.681], [6.011, 2.004, -4.25], [6.011, 6.011, -4.25], [2.004, 2.004, -4.25], [2.004, 6.011, -4.25], [6.011, 4.007, -2.834], [6.011, 8.014, -2.834], [2.004, 4.007, -2.834], [2.004, 8.014, -2.834], [0.0, 8.014, -1.417], [0.0, 4.007, -1.417], [4.007, 8.014, -1.417], [4.007, 4.007, -1.417], [0.0, 2.004, 0.0], [0.0, 6.011, 0.0], [4.007, 2.004, 0.0], [4.007, 6.011, 0.0], [2.004, 6.011, 1.417], [2.004, 2.004, 1.417], [6.011, 6.011, 1.417], [6.011, 2.004, 1.417], [2.004, 8.014, 2.834], [2.004, 4.007, 2.834], [6.011, 8.014, 2.834], [6.011, 4.007, 2.834], [4.007, 4.007, 4.25], [4.007, 8.014, 4.25], [0.0, 4.007, 4.25], [0.0, 0.0, 4.25], [3.996, 5.996, 5.687], [3.983, 2.016, 5.7], [0.022, 6.0, 5.67], [0.013, 2.017, 5.682], [6.025, 5.922, 7.028], [6.013, 2.094, 7.043], [2.006, 5.89, 7.112], [1.994, 2.134, 7.138], [6.067, 8.003, 8.328], [2.022, 8.004, 8.476], [1.718, 4.031, 8.639], [6.029, 4.02, 8.638], [4.12, 0.026, 9.689], [3.815, 4.048, 9.644], [7.982, -0.044, 9.753], [4.173, 1.961, 11.254], [4.119, 6.196, 11.374], [6.306, 3.836, 11.345], [0.085, 1.855, 11.401], [7.83, 6.272, 11.578], [2.105, 0.165, 12.196], [5.981, 0.243, 12.588], [2.423, 3.921, 13.426], [7.113, 2.485, 13.83], [7.95, 5.147, 13.983], [3.844, 6.004, 14.142], [3.63, 0.554, 14.333], [4.718, 2.946, 14.713], [1.455, 2.116, 15.15], [1.288, 7.27, 15.261], [5.975, 6.077, 15.77], [1.918, 4.716, 15.956], [6.639, 0.669, 15.904], [7.215, 3.899, 16.707], [3.468, 0.014, 16.88], [4.193, 4.813, 17.302], [4.806, 2.185, 17.553], [0.796, 0.761, 17.543], [1.197, 6.148, 18.029], [1.958, 2.967, 18.345], [6.112, 6.875, 18.566], [6.937, 1.963, 19.097], [7.452, 4.607, 19.44], [3.502, 6.235, 19.518], [3.882, 0.933, 19.877], [4.752, 3.934, 20.42], [0.876, 0.002, 20.716], [1.71, 4.718, 21.052], [2.112, 2.074, 21.659], [6.06, 0.729, 21.328]]}, "structure_relaxed_in_r2scan": {"lattice_angstrom": [[8.015, 0.0, 0.0], [0.0, 8.015, 0.0], [1.294, 3.725, 37.358]], "species": ["Sc", "Sc", "Sc", "Pt", "Pt", "Sc", "Sc", "Sc", "Sc", "Se", "Se", "Se", "Se", "Se", "Sc", "Zn", "Zn", "Zn", "Se", "Se", "Se", "Se", "Zn", "Zn", "Zn", "Zn", "Se", "Se", "Se", "Se", "Zn", "Zn", "Zn", "Zn", "Se", "Se", "Se", "Se", "Zn", "Zn", "Zn", "Zn", "Se", "Se", "Se", "Se", "Zn", "Zn", "Zn", "Zn", "Se", "Se", "Se", "Se", "Zn", "Zn", "Zn", "Zn", "Se", "Se", "Se", "Se", "Zn", "Zn", "Zn", "Zn", "Se", "Se", "Se", "Se", "Zn", "Zn", "Zn", "Se", "Se", "Sc", "Se", "Se", "Sc", "Sc", "Se", "Pt", "Sc", "Sc", "Pt", "Sc", "Sc", "Zn", "Pt", "Pt", "Sc", "Sc", "Sc", "Sc", "Pt", "Pt", "Sc", "Sc", "Sc", "Sc", "Pt", "Pt", "Sc", "Sc", "Sc", "Sc", "Pt", "Pt"], "cartesian_positions_angstrom": [[5.404, 2.367, -15.889], [2.39, 3.246, -15.2], [6.114, 7.106, -15.129], [3.827, 1.01, -14.337], [7.513, 2.655, -14.391], [3.079, 6.327, -14.17], [0.077, 5.088, -13.28], [4.986, 3.337, -12.91], [1.531, 1.411, -12.835], [5.624, 6.078, -12.612], [2.464, 4.174, -12.619], [7.396, 2.669, -11.685], [0.877, 7.144, -11.664], [3.906, 1.346, -11.395], [6.355, 0.259, -11.175], [2.696, 6.226, -10.0], [5.003, 5.826, -9.573], [2.596, 2.066, -9.41], [6.104, 7.94, -8.59], [5.881, 3.811, -8.612], [1.925, 4.145, -8.544], [2.047, 0.022, -8.341], [7.844, 4.004, -7.201], [3.997, 4.033, -7.111], [4.098, 0.028, -7.039], [-0.006, 0.001, -7.015], [4.02, 6.02, -5.655], [4.015, 2.035, -5.647], [-0.008, 5.973, -5.676], [-0.017, 2.038, -5.669], [6.011, 2.004, -4.25], [6.011, 6.011, -4.25], [2.004, 2.004, -4.25], [2.004, 6.011, -4.25], [6.011, 4.007, -2.834], [6.011, 8.014, -2.834], [2.004, 4.007, -2.834], [2.004, 8.014, -2.834], [0.0, 8.014, -1.417], [0.0, 4.007, -1.417], [4.007, 8.014, -1.417], [4.007, 4.007, -1.417], [0.0, 2.004, 0.0], [0.0, 6.011, 0.0], [4.007, 2.004, 0.0], [4.007, 6.011, 0.0], [2.004, 6.011, 1.417], [2.004, 2.004, 1.417], [6.011, 6.011, 1.417], [6.011, 2.004, 1.417], [2.004, 8.014, 2.834], [2.004, 4.007, 2.834], [6.011, 8.014, 2.834], [6.011, 4.007, 2.834], [4.007, 4.007, 4.25], [4.007, 8.014, 4.25], [0.0, 4.007, 4.25], [0.0, 0.0, 4.25], [4.004, 5.992, 5.685], [3.988, 2.014, 5.685], [0.027, 5.995, 5.669], [0.014, 2.013, 5.677], [6.033, 5.895, 7.044], [6.008, 2.088, 7.05], [2.015, 5.871, 7.13], [2.005, 2.109, 7.143], [6.076, 7.993, 8.319], [2.066, 7.988, 8.482], [1.723, 3.996, 8.628], [6.008, 3.992, 8.631], [4.17, -0.005, 9.746], [3.792, 4.048, 9.703], [7.997, 0.015, 9.726], [4.2, 1.889, 11.315], [4.118, 6.106, 11.347], [6.318, 3.833, 11.359], [0.084, 1.812, 11.456], [7.806, 6.235, 11.496], [1.989, -0.018, 12.186], [6.094, 0.289, 12.683], [2.44, 3.94, 13.377], [6.992, 2.725, 13.935], [8.061, 5.274, 13.961], [3.898, 6.01, 14.167], [3.599, 0.54, 14.196], [4.592, 2.911, 14.814], [1.402, 2.156, 15.113], [1.258, 7.344, 15.202], [6.024, 6.107, 15.771], [1.96, 4.759, 15.937], [6.639, 0.678, 15.906], [7.187, 3.896, 16.659], [3.468, 0.065, 16.796], [4.184, 4.859, 17.339], [4.793, 2.213, 17.559], [0.8, 0.79, 17.49], [1.226, 6.178, 18.001], [1.966, 2.95, 18.345], [6.132, 6.873, 18.528], [6.935, 1.966, 19.085], [7.458, 4.597, 19.409], [3.504, 6.243, 19.536], [3.921, 0.924, 19.856], [4.704, 3.978, 20.472], [0.904, 0.052, 20.703], [1.636, 4.76, 21.002], [2.157, 2.12, 21.616], [6.075, 0.709, 21.352]]}}, {"contact_face": "(101)", "contact_strains_percent": [5.3, -3.5], "area_angstrom2": 96.3, "formula": "Pt24Sc50Se55Zn45", "electron_barrier_eV": 0.83, "hole_barrier_eV": 1.46, "interface_energy_J_per_m2": -0.71, "rough_electron_barriers_at_the_semiconductors_upper_and_lower_faces_from_the_field_in_its_middle_eV": [0.54, 1.11], "k_mesh": [4, 4, 1], "largest_force_eV_per_angstrom": 0.071, "relaxation_settled": true, "thickest_mixed_layer_angstrom": 3.4, "contact_atoms": 74, "contact_atoms_over_3.6_angstrom_from_the_semiconductors": 40, "structure_from_the_learned_potential": {"lattice_angstrom": [[4.007, 8.015, 0.0], [-8.015, 8.015, 0.0], [4.002, -0.068, 39.68]], "species": ["Pt", "Pt", "Sc", "Sc", "Pt", "Sc", "Sc", "Pt", "Sc", "Zn", "Sc", "Se", "Se", "Sc", "Se", "Se", "Se", "Sc", "Se", "Sc", "Zn", "Zn", "Zn", "Se", "Se", "Se", "Se", "Se", "Se", "Zn", "Zn", "Zn", "Zn", "Zn", "Zn", "Se", "Se", "Se", "Se", "Se", "Se", "Zn", "Zn", "Zn", "Zn", "Zn", "Zn", "Se", "Se", "Se", "Se", "Se", "Se", "Zn", "Zn", "Zn", "Zn", "Zn", "Zn", "Se", "Se", "Se", "Se", "Se", "Se", "Zn", "Zn", "Zn", "Zn", "Zn", "Zn", "Se", "Se", "Se", "Se", "Se", "Se", "Zn", "Zn", "Zn", "Zn", "Zn", "Zn", "Se", "Se", "Se", "Se", "Se", "Se", "Zn", "Zn", "Zn", "Zn", "Zn", "Zn", "Se", "Se", "Se", "Se", "Se", "Se", "Zn", "Zn", "Zn", "Zn", "Se", "Sc", "Se", "Se", "Se", "Sc", "Se", "Se", "Sc", "Sc", "Se", "Sc", "Pt", "Zn", "Sc", "Sc", "Pt", "Sc", "Sc", "Pt", "Pt", "Pt", "Pt", "Sc", "Sc", "Sc", "Sc", "Sc", "Sc", "Pt", "Pt", "Sc", "Sc", "Sc", "Sc", "Pt", "Pt", "Sc", "Sc", "Sc", "Sc", "Sc", "Sc", "Pt", "Pt", "Pt", "Pt", "Sc", "Sc", "Sc", "Sc", "Sc", "Sc", "Pt", "Pt", "Sc", "Sc", "Sc", "Sc", "Pt", "Pt", "Sc", "Sc", "Sc", "Sc", "Sc", "Sc", "Pt", "Pt"], "cartesian_positions_angstrom": [[-2.121, 7.771, -14.145], [-0.397, 11.824, -13.878], [-3.221, 10.551, -13.831], [0.37, 7.118, -13.535], [-3.007, 13.21, -13.589], [-2.066, 2.468, -13.524], [-4.64, 6.548, -13.522], [-5.595, 9.221, -13.443], [4.08, 7.786, -13.545], [-1.808, 5.311, -13.173], [1.116, 3.664, -12.708], [-0.332, 1.828, -11.498], [-0.07, 10.008, -11.604], [-2.13, 8.181, -11.421], [-0.027, 5.898, -11.194], [-3.864, 10.181, -11.232], [-3.769, 14.282, -11.227], [-1.924, 12.214, -11.089], [-4.1, 6.314, -10.915], [-5.998, 8.408, -10.796], [1.781, 10.0, -9.892], [2.202, 5.989, -9.686], [-1.979, 5.89, -9.444], [-5.986, 11.876, -8.678], [-1.953, 8.114, -8.602], [-1.992, 11.974, -8.54], [1.992, 8.044, -8.473], [-2.009, 3.839, -8.356], [-6.041, 8.115, -8.336], [-4.028, 12.0, -7.201], [-3.975, 8.056, -7.09], [0.175, 3.992, -7.117], [-0.11, 12.028, -7.047], [-0.018, 8.012, -7.068], [3.999, 8.025, -6.984], [0.0, 2.037, -5.641], [-0.003, 5.994, -5.695], [-0.008, 10.008, -5.656], [-3.994, 6.034, -5.679], [-3.994, 10.047, -5.672], [-4.021, 13.982, -5.686], [-6.011, 6.011, -4.25], [-6.011, 10.018, -4.25], [2.004, 6.011, -4.25], [-2.004, 2.004, -4.25], [-2.004, 6.011, -4.25], [-2.004, 10.018, -4.25], [-6.011, 8.014, -2.834], [-6.011, 12.022, -2.834], [2.004, 8.014, -2.834], [-2.004, 4.007, -2.834], [-2.004, 8.014, -2.834], [-2.004, 12.022, -2.834], [-4.007, 4.007, -1.417], [-4.007, 8.014, -1.417], [-4.007, 12.022, -1.417], [-8.014, 8.014, -1.417], [0.0, 4.007, -1.417], [0.0, 8.014, -1.417], [-4.007, 6.011, 0.0], [-4.007, 10.018, 0.0], [-4.007, 14.025, 0.0], [0.0, 2.004, 0.0], [0.0, 6.011, 0.0], [0.0, 10.018, 0.0], [-2.004, 2.004, 1.417], [-2.004, 6.011, 1.417], [-2.004, 10.018, 1.417], [-6.011, 6.011, 1.417], [-6.011, 10.018, 1.417], [2.004, 6.011, 1.417], [-2.004, 4.007, 2.834], [-2.004, 8.014, 2.834], [-2.004, 12.022, 2.834], [-6.011, 8.014, 2.834], [-6.011, 12.022, 2.834], [2.004, 8.014, 2.834], [-8.014, 8.014, 4.25], [0.0, 4.007, 4.25], [0.0, 8.014, 4.25], [-4.007, 4.007, 4.25], [-4.007, 8.014, 4.25], [-4.007, 12.022, 4.25], [-0.02, 2.018, 5.696], [-0.151, 5.999, 5.665], [-0.033, 10.04, 5.683], [-4.007, 6.002, 5.693], [-3.917, 10.021, 5.699], [-3.907, 14.007, 5.676], [1.968, 5.946, 6.782], [-5.964, 9.943, 6.992], [-2.061, 2.186, 7.073], [-2.11, 6.08, 7.234], [-1.913, 13.933, 7.185], [-1.94, 9.977, 7.223], [1.909, 7.965, 8.146], [-6.008, 12.034, 8.289], [-5.791, 8.006, 8.504], [-2.125, 8.051, 8.714], [-2.245, 4.065, 8.721], [-1.83, 11.984, 8.77], [-4.033, 15.897, 9.209], [-0.027, 4.014, 9.579], [0.037, 7.693, 9.611], [-4.044, 12.167, 9.68], [-0.233, 1.734, 10.84], [-4.084, 4.099, 11.078], [-3.791, 14.179, 11.125], [0.54, 5.867, 11.265], [-3.825, 6.691, 11.589], [-5.997, 8.22, 11.327], [-4.637, 10.525, 11.419], [0.166, 9.373, 11.47], [2.425, 7.744, 12.343], [0.843, 3.362, 12.569], [-1.819, 4.072, 12.94], [-2.505, 8.978, 12.055], [-1.94, 11.345, 13.313], [-4.445, 5.218, 14.554], [-3.216, 13.795, 13.824], [-0.448, 6.206, 13.836], [-4.979, 7.645, 13.786], [0.567, 10.288, 13.969], [-4.66, 10.32, 14.173], [0.45, 0.834, 13.929], [1.929, 5.082, 14.347], [-0.255, 8.371, 15.69], [-2.213, 4.421, 15.644], [-3.004, 7.682, 15.517], [-1.788, 11.09, 15.886], [0.19, 3.056, 15.719], [2.436, 7.583, 15.626], [-6.292, 8.281, 16.152], [-4.776, 12.514, 16.447], [-4.086, 9.882, 16.882], [-2.335, 13.683, 16.64], [1.317, 10.198, 17.156], [-0.502, 6.054, 17.019], [-1.7, 8.913, 18.004], [-3.785, 5.106, 17.63], [-0.302, 1.265, 18.162], [1.661, 5.244, 18.403], [-5.937, 10.604, 18.712], [-3.855, 14.72, 18.599], [-4.639, 7.792, 19.133], [-2.709, 11.862, 18.963], [-0.796, 3.863, 19.192], [1.215, 7.807, 19.189], [-0.212, 10.806, 19.229], [-2.14, 6.634, 19.268], [-4.164, 10.0, 20.779], [-2.269, 14.177, 20.79], [0.427, 0.882, 20.851], [2.408, 4.996, 20.885], [-3.788, 4.923, 20.872], [-1.65, 9.082, 21.047], [1.534, 10.154, 21.301], [-0.619, 6.18, 21.45], [-0.054, 3.537, 21.772], [1.888, 7.524, 21.78], [-2.731, 11.917, 22.06], [-4.504, 7.673, 22.342], [-5.695, 10.574, 22.875], [-3.805, 14.684, 23.049], [-0.283, 10.95, 23.101], [-2.168, 7.062, 23.682], [-1.94, 4.428, 23.718], [0.166, 8.366, 23.656], [-0.606, 1.584, 24.069], [1.302, 5.24, 24.013], [-5.159, 5.152, 24.41], [-2.79, 9.838, 24.097], [-4.04, 12.32, 24.57], [-6.101, 8.366, 24.422]]}, "structure_relaxed_in_r2scan": {"lattice_angstrom": [[4.007, 8.015, 0.0], [-8.015, 8.015, 0.0], [4.058, -0.065, 39.693]], "species": ["Pt", "Pt", "Sc", "Sc", "Pt", "Sc", "Sc", "Pt", "Sc", "Zn", "Sc", "Se", "Se", "Sc", "Se", "Se", "Se", "Sc", "Se", "Sc", "Zn", "Zn", "Zn", "Se", "Se", "Se", "Se", "Se", "Se", "Zn", "Zn", "Zn", "Zn", "Zn", "Zn", "Se", "Se", "Se", "Se", "Se", "Se", "Zn", "Zn", "Zn", "Zn", "Zn", "Zn", "Se", "Se", "Se", "Se", "Se", "Se", "Zn", "Zn", "Zn", "Zn", "Zn", "Zn", "Se", "Se", "Se", "Se", "Se", "Se", "Zn", "Zn", "Zn", "Zn", "Zn", "Zn", "Se", "Se", "Se", "Se", "Se", "Se", "Zn", "Zn", "Zn", "Zn", "Zn", "Zn", "Se", "Se", "Se", "Se", "Se", "Se", "Zn", "Zn", "Zn", "Zn", "Zn", "Zn", "Se", "Se", "Se", "Se", "Se", "Se", "Zn", "Zn", "Zn", "Zn", "Se", "Sc", "Se", "Se", "Se", "Sc", "Se", "Se", "Sc", "Sc", "Se", "Sc", "Pt", "Zn", "Sc", "Sc", "Pt", "Sc", "Sc", "Pt", "Pt", "Pt", "Pt", "Sc", "Sc", "Sc", "Sc", "Sc", "Sc", "Pt", "Pt", "Sc", "Sc", "Sc", "Sc", "Pt", "Pt", "Sc", "Sc", "Sc", "Sc", "Sc", "Sc", "Pt", "Pt", "Pt", "Pt", "Sc", "Sc", "Sc", "Sc", "Sc", "Sc", "Pt", "Pt", "Sc", "Sc", "Sc", "Sc", "Pt", "Pt", "Sc", "Sc", "Sc", "Sc", "Sc", "Sc", "Pt", "Pt"], "cartesian_positions_angstrom": [[-2.137, 7.74, -14.149], [-0.367, 11.806, -13.968], [-3.166, 10.575, -13.855], [0.337, 7.017, -13.607], [-3.022, 13.237, -13.604], [-2.105, 2.408, -13.55], [-4.657, 6.513, -13.515], [-5.555, 9.202, -13.501], [4.08, 7.803, -13.535], [-1.903, 5.247, -13.175], [1.104, 3.611, -12.777], [-0.344, 1.799, -11.503], [-0.087, 10.079, -11.56], [-2.131, 8.223, -11.485], [-0.001, 5.878, -11.214], [-3.884, 10.208, -11.258], [-3.756, 14.28, -11.202], [-1.921, 12.201, -11.025], [-4.104, 6.322, -10.928], [-6.012, 8.386, -10.797], [1.758, 9.991, -9.89], [2.172, 5.994, -9.692], [-1.969, 5.902, -9.471], [-5.983, 11.886, -8.653], [-1.955, 8.115, -8.598], [-1.998, 11.97, -8.499], [1.996, 8.046, -8.458], [-2.007, 3.85, -8.369], [-6.026, 8.126, -8.326], [-4.042, 12.008, -7.183], [-3.958, 8.052, -7.097], [0.173, 3.996, -7.115], [-0.094, 12.025, -7.042], [-0.031, 8.008, -7.071], [4.01, 8.029, -6.991], [0.0, 2.038, -5.632], [-0.002, 5.996, -5.682], [-0.006, 10.003, -5.648], [-3.994, 6.032, -5.668], [-3.992, 10.043, -5.659], [-4.02, 13.992, -5.67], [-6.011, 6.011, -4.25], [-6.011, 10.018, -4.25], [2.004, 6.011, -4.25], [-2.004, 2.004, -4.25], [-2.004, 6.011, -4.25], [-2.004, 10.018, -4.25], [-6.011, 8.014, -2.834], [-6.011, 12.022, -2.834], [2.004, 8.014, -2.834], [-2.004, 4.007, -2.834], [-2.004, 8.014, -2.834], [-2.004, 12.022, -2.834], [-4.007, 4.007, -1.417], [-4.007, 8.014, -1.417], [-4.007, 12.022, -1.417], [-8.014, 8.014, -1.417], [0.0, 4.007, -1.417], [0.0, 8.014, -1.417], [-4.007, 6.011, 0.0], [-4.007, 10.018, 0.0], [-4.007, 14.025, 0.0], [0.0, 2.004, 0.0], [0.0, 6.011, 0.0], [0.0, 10.018, 0.0], [-2.004, 2.004, 1.417], [-2.004, 6.011, 1.417], [-2.004, 10.018, 1.417], [-6.011, 6.011, 1.417], [-6.011, 10.018, 1.417], [2.004, 6.011, 1.417], [-2.004, 4.007, 2.834], [-2.004, 8.014, 2.834], [-2.004, 12.022, 2.834], [-6.011, 8.014, 2.834], [-6.011, 12.022, 2.834], [2.004, 8.014, 2.834], [-8.014, 8.014, 4.25], [0.0, 4.007, 4.25], [0.0, 8.014, 4.25], [-4.007, 4.007, 4.25], [-4.007, 8.014, 4.25], [-4.007, 12.022, 4.25], [-0.014, 2.012, 5.685], [-0.121, 5.994, 5.645], [-0.02, 10.039, 5.67], [-4.011, 5.995, 5.682], [-3.922, 10.019, 5.687], [-3.904, 14.005, 5.679], [1.977, 5.938, 6.812], [-5.963, 9.931, 7.001], [-2.047, 2.175, 7.079], [-2.082, 6.044, 7.203], [-1.912, 13.925, 7.21], [-1.933, 9.958, 7.212], [1.916, 7.964, 8.18], [-6.007, 12.016, 8.313], [-5.805, 8.004, 8.512], [-2.126, 8.006, 8.624], [-2.224, 4.042, 8.699], [-1.83, 11.966, 8.765], [-4.035, 15.875, 9.261], [-0.034, 3.98, 9.599], [-0.004, 7.741, 9.618], [-4.031, 12.132, 9.716], [-0.247, 1.686, 10.939], [-4.136, 4.144, 11.144], [-3.755, 14.153, 11.145], [0.509, 5.883, 11.252], [-3.766, 6.72, 11.523], [-5.968, 8.229, 11.366], [-4.648, 10.518, 11.463], [0.083, 9.402, 11.473], [2.377, 7.639, 12.395], [0.842, 3.431, 12.576], [-1.825, 4.082, 12.926], [-2.543, 8.968, 12.39], [-1.988, 11.443, 13.337], [-4.438, 5.219, 14.516], [-3.247, 13.909, 13.858], [-0.535, 6.223, 13.878], [-4.884, 7.659, 13.818], [0.57, 10.3, 13.937], [-4.729, 10.368, 14.222], [0.416, 0.858, 13.863], [1.905, 5.184, 14.299], [-0.336, 8.402, 15.648], [-2.251, 4.412, 15.617], [-3.071, 7.693, 15.662], [-1.81, 11.092, 15.856], [0.149, 3.097, 15.695], [2.396, 7.617, 15.635], [-6.357, 8.346, 16.097], [-4.796, 12.563, 16.393], [-4.08, 9.934, 16.945], [-2.316, 13.711, 16.553], [1.283, 10.196, 17.122], [-0.579, 6.072, 17.029], [-1.655, 8.923, 18.015], [-3.808, 5.08, 17.619], [-0.332, 1.28, 18.076], [1.647, 5.3, 18.352], [-5.994, 10.655, 18.667], [-3.864, 14.714, 18.504], [-4.614, 7.818, 19.081], [-2.709, 11.839, 18.931], [-0.82, 3.873, 19.218], [1.237, 7.831, 19.243], [-0.168, 10.795, 19.235], [-2.141, 6.64, 19.289], [-4.179, 10.031, 20.712], [-2.273, 14.188, 20.706], [0.414, 0.879, 20.772], [2.384, 5.023, 20.846], [-3.8, 4.945, 20.841], [-1.659, 9.097, 21.044], [1.553, 10.173, 21.338], [-0.623, 6.214, 21.505], [-0.02, 3.539, 21.767], [1.915, 7.537, 21.843], [-2.762, 11.929, 22.027], [-4.472, 7.705, 22.259], [-5.694, 10.554, 22.845], [-3.723, 14.665, 23.002], [-0.285, 10.961, 23.072], [-2.171, 7.072, 23.667], [-1.884, 4.415, 23.711], [0.166, 8.377, 23.698], [-0.556, 1.495, 24.057], [1.372, 5.258, 23.997], [-5.079, 5.182, 24.368], [-2.771, 9.852, 24.086], [-3.997, 12.332, 24.547], [-6.005, 8.286, 24.419]]}}], "notes_on_the_results": {"notes": ["in cells 1 and 2 the two interfaces together are rich in the semiconductor's anions, as the search could choose among a face's endings and add atoms; a real contact with fewer to draw on could have another barrier", "in all of its cells the two crystals have mixed, so the interface isn't abrupt: the barrier there is that of the mixed layer found, and not of the contact's own crystal and face, and the interface energy includes the heat of that reaction, as far as this thin cell and short search let it go", "the search could add or remove atoms at the chemical potentials given, as if from a reservoir, and the interface energy includes what that gained; had the two crystals been their only source, with pure elements left over, the same cells would give 0.22 J/m², or less if those elements reacted in turn", "the calculated gap is 0.2 to 0.4 eV narrower than the measured one"]}, "run_times": ["structure search with the learned potential PET-MAD, 2 runs (108 to 174 atoms): 479 to 992 s each on 16 vCPUs (AMD EPYC).", "r²SCAN relaxation in our DFT code (108 atoms): 166 s on 16 vCPUs (AMD EPYC).", "r²SCAN single point in our DFT code (108 atoms): 811 s on 16 vCPUs (Intel Xeon).", "r²SCAN relaxation in our DFT code (174 atoms): 205 s on 60 vCPUs (AMD EPYC).", "r²SCAN single point in our DFT code (174 atoms): 447 s on 60 vCPUs (Intel Xeon)."]}